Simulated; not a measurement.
{"subject": "Segregation of Cu in place of Al to the coincidence interface of NiAl(110) with Ta-terminated WC-type TaN(0001)", "series": ["Guests in place of Al at the coincidence interface of NiAl(110) with Ta-terminated WC-type TaN(0001), in which the guest changes", "Cu in place of Al at the interfaces of NiAl (CsCl type), in which the other material or the faces that meet changes"], "method": "Plane-wave PAW r²SCAN, at a cutoff of 510 eV, with no spin–orbit coupling, zero-point energy or entropy. The periodic cell has 296 sites and one guest for every 1.51 nm² of the interface, 11.8 Å from its images. Its size is fixed, and its second interface, whose atoms are held, is 12.5 Å away across the NiAl. The learned potential PET-MAD proposed forms at the interface from 102 starts. r²SCAN relaxed 9 of those forms, mostly the likeliest to be lowest. The perfect crystal, in a cell of 128 sites, was searched likewise. Throughout, the perfect crystal included, the guest replaces one Al atom. It may prefer another sort of site, which isn't compared here. A guest beside a vacancy wasn't tried, and a large one may lie lower there. Nor was it tried on the sites of the TaN or inside that, where it may lie lower. Relaxations ran to 0.015 eV/Å, looser than the program's default, on 3 k-points with a Gaussian smearing of 0.25 eV. Each energy is a single point on 17 k-points, at a smearing of 0.15 eV, with a search for lower electronic states, extrapolated to no smearing. In those the program solves a few k-points and interpolates to the rest, which isn't its default, and the search's trials take a coarser mesh. The other cells' meshes are about as dense. The other methods are such single points on r²SCAN's lowest structures, scaled to their own volume of NiAl: PBEsol (480 eV, lengths × 0.9993) and RPBE (480 eV, lengths × 1.0186). Neighbours are an element's atoms up to 1.25 times as far as its nearest. A Bader charge is left out where the program warned that the basins are ill-defined. A segregation energy is a form's energy less that of the guest's lowest form in the perfect crystal, so a negative one means that the interface binds it. Whether the guest would dissolve or precipitate isn't tested.", "known_errors": "In our tests on 6 cases at interfaces, twice the area moved the lowest segregation energy by 0.04 eV on average (8% of the mean size, and at most 0.11 eV), and the change in the work of separation by 0.07 eV on average (8% of the mean size, and at most 0.18 eV). Harder searches on other potentials found a form over 0.05 eV lower, in the bulk or at the interface, in none of 20 random cases, and on the faces in 4 of 20. None of those tests had a compound wire or SiO2. ", "lab_check": "Too few measurements could be compared to pass or fail our segregation energies at interfaces. Against the only one, a loosely measured enthalpy at Al's interface with Al₂O₃, r²SCAN bound the guest too weakly, by 57% of the measured size.", "clean_interface": {"method": "r²SCAN", "surface_cells_of_wire_and_partner": [13, 20], "angle_between_their_shortest_lattice_vectors_deg": 16.1, "wire_strain_percent": 0, "partner_principal_strains_percent": [1.5, -0.6], "wire_thickness_A": 12.5, "partner_thickness_A": 11.0, "wire_atoms_in_a_full_layer": 26, "wire_atoms_added_at_the_interface": 0, "wires_outer_layers": [{"atoms": 26, "spacing_from_the_partners_first_layer_A": 2.31}], "pairs_across_the_interface": {"Al-N": {"shortest_A": 3.79}, "Al-Ta": {"shortest_A": 2.63, "within_3.49_A": {"pairs_per_nm2": 24.5, "mean_A": 2.92}}, "Ni-N": {"shortest_A": 3.62}, "Ni-Ta": {"shortest_A": 2.47, "within_3.53_A": {"pairs_per_nm2": 26.5, "mean_A": 2.9}}}, "work_of_separation_J_m2": 4.13, "work_of_parting_one_layer_within_the_wire_J_m2": 3.11, "found_by": "learned potentials' searches over translations and the number of the wire's formula units, with the lowest forms relaxed in r²SCAN. The orientation and termination were chosen, and the interface was kept sharp."}, "in_the_perfect_crystal": [{"form": "in place of Al", "r²SCAN": {"site_without_the_guest": {"neighbours": "8 Ni at a mean 2.48 Å and 6 Al at a mean 2.86 Å", "Voronoi_volume_A3": 11.7}, "guest_to_neighbours_A": {"Ni": [2.5, 2.5, 2.5, 2.5, 2.51, 2.51, 2.51, 2.51], "Al": [2.82, 2.82, 2.82, 2.82, 2.82, 2.82]}, "guest_Voronoi_volume_A3": 11.9, "largest_move_of_the_host_A": 0.04, "guest_Bader_charge_e": -0.11, "guest_Hirshfeld_moment_muB": 0.0}, "PBEsol": {"guest_Hirshfeld_moment_muB": 0.0}, "RPBE": {"guest_Hirshfeld_moment_muB": 0.0}}], "at_the_interface": [{"form": "in place of Al, 1.3 Å from the plane", "such_places_per_nm2": 0.66, "r²SCAN": {"site_without_the_guest": {"neighbours": "6 Ni at a mean 2.51 Å, 4 Al at a mean 2.77 Å and 2 Ta at a mean 2.90 Å", "Voronoi_volume_A3": 13.1}, "guest_to_neighbours_A": {"Al": [2.43, 2.75, 2.77, 2.9], "Ni": [2.44, 2.47, 2.55, 2.63, 2.64, 2.7], "Ta": [2.57, 3.09]}, "guest_Voronoi_volume_A3": 13.1, "largest_move_of_the_host_A": 0.12, "guest_Bader_charge_e": -0.46, "guest_Hirshfeld_moment_muB": 0.0, "segregation_energy_eV": -0.54}, "PBEsol": {"guest_Hirshfeld_moment_muB": 0.0}, "RPBE": {"guest_Hirshfeld_moment_muB": 0.0}}, {"form": "in place of Al, 1.2 Å from the plane", "such_places_per_nm2": 0.66, "r²SCAN": {"site_without_the_guest": {"neighbours": "6 Ni at a mean 2.53 Å, 4 Al at a mean 2.80 Å and 3 Ta at a mean 2.88 Å", "Voronoi_volume_A3": 13.0}, "guest_to_neighbours_A": {"Ni": [2.42, 2.46, 2.56, 2.57, 2.6, 3.0], "Al": [2.44, 2.71, 2.72], "Ta": [2.75, 2.75, 2.95]}, "guest_Voronoi_volume_A3": 12.9, "largest_move_of_the_host_A": 0.25, "guest_Hirshfeld_moment_muB": 0.0, "segregation_energy_eV": -0.44}}, {"form": "in place of Al, 1.3 Å from the plane", "such_places_per_nm2": 0.66, "r²SCAN": {"site_without_the_guest": {"neighbours": "6 Ni at a mean 2.49 Å, 4 Al at a mean 2.79 Å and 3 Ta at a mean 3.02 Å", "Voronoi_volume_A3": 12.9}, "guest_to_neighbours_A": {"Ni": [2.39, 2.49, 2.51, 2.59, 2.72, 2.74], "Al": [2.45, 2.73, 2.84, 2.85], "Ta": [2.59, 3.03]}, "guest_Voronoi_volume_A3": 13.1, "largest_move_of_the_host_A": 0.26, "guest_Hirshfeld_moment_muB": 0.0, "segregation_energy_eV": -0.43}}, {"form": "in place of Al, 1.5 Å from the plane (the tightest site)", "such_places_per_nm2": 0.66, "r²SCAN": {"site_without_the_guest": {"neighbours": "6 Ni at a mean 2.37 Å, 1 Ta at a mean 2.63 Å and 4 Al at a mean 2.77 Å", "Voronoi_volume_A3": 11.6}, "guest_to_neighbours_A": {"Ni": [2.38, 2.4, 2.41, 2.42, 2.45, 2.47], "Ta": [2.57], "Al": [2.57, 2.64, 2.73, 2.77]}, "guest_Voronoi_volume_A3": 11.7, "largest_move_of_the_host_A": 0.12, "guest_Hirshfeld_moment_muB": 0.0, "segregation_energy_eV": -0.32}}, {"form": "in place of Al, 1.2 Å from the plane", "such_places_per_nm2": 0.66, "r²SCAN": {"site_without_the_guest": {"neighbours": "6 Ni at a mean 2.53 Å, 4 Al at a mean 2.80 Å and 3 Ta at a mean 2.89 Å", "Voronoi_volume_A3": 13.0}, "guest_to_neighbours_A": {"Ni": [2.39, 2.43, 2.52, 2.59, 2.59, 2.96], "Al": [2.43, 2.69, 2.77, 3.02], "Ta": [2.78, 2.86, 2.94]}, "guest_Voronoi_volume_A3": 12.9, "largest_move_of_the_host_A": 0.16, "guest_Bader_charge_e": -0.49, "guest_Hirshfeld_moment_muB": 0.0, "segregation_energy_eV": -0.3}}, {"form": "in place of Al, 3.2 Å from the plane", "such_places_per_nm2": 0.66, "r²SCAN": {"site_without_the_guest": {"neighbours": "8 Ni at a mean 2.55 Å and 6 Al at a mean 2.83 Å", "Voronoi_volume_A3": 12.2}, "guest_to_neighbours_A": {"Ni": [2.49, 2.5, 2.51, 2.52, 2.55, 2.56, 2.73, 2.9], "Al": [2.52, 2.57, 2.75, 2.78, 3.0, 3.01]}, "guest_Voronoi_volume_A3": 12.3, "largest_move_of_the_host_A": 0.11, "guest_Hirshfeld_moment_muB": 0.0, "segregation_energy_eV": -0.21}}, {"form": "in place of Al, 1.1 Å from the plane (the roomiest site)", "such_places_per_nm2": 0.66, "r²SCAN": {"site_without_the_guest": {"neighbours": "6 Ni at a mean 2.53 Å, 4 Al at a mean 2.92 Å and 3 Ta at a mean 2.93 Å", "Voronoi_volume_A3": 13.6}, "guest_to_neighbours_A": {"Ni": [2.49, 2.53, 2.57, 2.61, 2.61, 2.68], "Al": [2.54, 2.77, 2.85], "Ta": [2.6, 2.87, 3.21]}, "guest_Voronoi_volume_A3": 13.6, "largest_move_of_the_host_A": 0.17, "guest_Hirshfeld_moment_muB": 0.0, "segregation_energy_eV": -0.1}}], "lowest_form": {"segregation_energy_eV": {"r²SCAN": -0.54, "PBEsol": -0.53, "RPBE": -0.47}, "agreement": "The methods agree on the sign. In r²SCAN, PBEsol and RPBE the interface binds the guest. They span 0.07 eV, or 13% of the largest."}, "cohesion": {"method": "The cell is parted between its two materials by 13 Å of vacuum, with a dipole correction, and relaxed. The change in the work of separation is the guest's energy on the faces less that in its lowest form at the interface (Rice and Wang's measure), so a positive one strengthens it and a negative one embrittles it. This is ideal brittle parting, with no plasticity, and it matters only as far as the guest gathers there. r²SCAN relaxed 3 of the potential's forms on the faces. The two materials stay joined at the cell's second interface.", "lab_check": "This sort missed its lab check, of the sign of a guest's effect on adhesion. With the guest in the lowest form that counted on either face, r²SCAN (in some cases r²SCAN+rVV10) had the right sign in 12 of 13 cases where it lowers a measured adhesion, and in 6 of 11 where it raises one (3 of 11 before we found values on oxides' faces unsound, and stopped counting them). With the guest kept on the wire's face those were 9 of 13 and 9 of 11. Most of the measurements are loose, and a bare face can be far more reactive than a real one.", "doubts": ["Some of these results are doubtful; see the notes after them."], "with_the_guest_on_the_face_of_the_wire": {"form": "in place of Al, 2.2 Å beneath the outermost plane of the face of NiAl", "r²SCAN": {"site_without_the_guest": {"neighbours": "8 Ni at a mean 2.46 Å and 6 Al at a mean 2.88 Å", "Voronoi_volume_A3": 11.6}, "guest_to_neighbours_A": {"Ni": [2.42, 2.42, 2.46, 2.48, 2.5, 2.5, 2.5, 2.5], "Al": [2.77, 2.78, 2.85, 2.87, 2.89, 2.9]}, "guest_Voronoi_volume_A3": 11.6, "largest_move_of_the_host_A": 0.07, "guest_Bader_charge_e": -0.1, "guest_Hirshfeld_moment_muB": 0.0, "change_in_work_function_eV": 0.0, "segregation_energy_eV": 0.13}, "PBEsol": {"guest_Hirshfeld_moment_muB": 0.0}, "RPBE": {"guest_Hirshfeld_moment_muB": 0.0}, "change_in_work_of_separation_eV_per_guest": {"r²SCAN": 0.66, "PBEsol": 0.65, "RPBE": 0.6}, "at_this_coverage": {"r²SCAN": {"J_m2": 0.07, "percent_of_the_clean_work": 1.7}}, "agreement": "The methods agree on the sign. In r²SCAN, PBEsol and RPBE it raises the work of separation of the interface. They span 0.06 eV, or 9% of the largest."}, "with_the_guest_on_the_face_of_the_other_material": {"form": "1.9 Å beyond the outermost plane of the face of TaN, with one Al site left empty on the other face", "r²SCAN": {"site_without_the_guest": {"neighbours": "6 Ni at a mean 2.51 Å and 4 Al at a mean 2.89 Å"}, "guest_to_neighbours_A": {"Ta": [2.59, 2.59, 2.59], "N": [3.37]}, "largest_move_of_the_host_A": 0.11, "guest_Bader_charge_e": -0.42, "guest_Hirshfeld_moment_muB": 0.06, "change_in_work_function_eV": -0.24, "segregation_energy_eV": 1.32}, "PBEsol": {"guest_Hirshfeld_moment_muB": 0.0}, "RPBE": {"guest_Hirshfeld_moment_muB": 0.0}, "change_in_work_of_separation_eV_per_guest": {"r²SCAN": 1.85, "PBEsol": 1.96, "RPBE": 1.26}, "at_this_coverage": {"r²SCAN": {"J_m2": 0.2, "percent_of_the_clean_work": 4.8}}, "agreement": "The methods agree on the sign. In r²SCAN, PBEsol and RPBE it raises the work of this parting, which isn't the easiest. They span 0.70 eV, or 36% of the largest."}, "notes_on_the_results": {"doubts": ["In r²SCAN, on the faces, the cell without the guest is magnetic, which may be an artefact.", "The clean NiAl parts more easily within itself, so this isn't where the joint would break, and its own atoms may also gain by staying on the other face."]}}, "structure": {"about": "The lowest form at the interface, relaxed in r²SCAN, in Å, from the guest outwards. The interface is normal to z.", "cell": [[-8.591, 8.099, 0.0], [-5.727, -12.149, 0.0], [-0.058, 0.435, 23.472]], "atoms": "Cu 0.00 0.00 0.00; Al -2.42 0.21 0.03; Ni 1.57 1.86 -0.11; Ni -1.19 0.05 -2.16; Ni -1.06 -2.30 0.23; Ta 0.95 -0.42 2.35; Ni 1.57 0.01 -2.11; Ni -1.09 2.41 0.05; Ni 1.48 -2.25 0.22; Al 2.74 -0.18 -0.02; Al 0.22 -2.00 -1.91; Al 0.20 2.05 -2.04; Ta -1.27 1.56 2.34; Ta -1.96 -1.26 2.38; Ta 1.61 2.46 2.30; Al -2.54 -1.96 -2.01; Al -2.56 2.12 -1.97; N -0.76 -0.03 3.82; Ni -3.58 -1.85 0.22; Ta 0.21 -3.21 2.45; Al 0.23 0.02 -4.12; Al 3.02 -2.06 -1.93; Al 3.07 1.98 -2.01; Al 0.44 4.20 -0.04; Ni -3.93 0.06 -1.95; N 2.11 0.80 3.81; Ni -3.87 2.16 0.15; Al 0.20 -4.45 0.09; Ta 3.82 0.40 2.37; N 1.39 -2.02 3.86; Ta 3.05 -2.44 2.40; Ni -1.15 -2.02 -4.05; Ni -1.11 -4.05 -2.10; Ni -1.19 2.07 -4.07; N -0.07 2.80 3.81; Ni 1.63 -2.00 -3.98; Ni -1.12 4.16 -2.03; Ni 4.35 -1.93 0.20; Al -2.62 -3.99 -0.31; Ni 4.43 1.87 0.16; Al -2.62 0.02 -4.05; Ni 1.62 -4.13 -1.91; Ta -4.13 0.77 2.37; Ni 1.69 4.02 -2.07; Ni 4.44 -0.02 -1.93; Ni 1.66 2.03 -4.08; Al 3.02 3.87 0.04; N -1.48 -2.85 3.84; Al -2.45 4.38 0.05; Ta -0.63 4.43 2.38; Al 3.08 0.00 -4.03; Al 3.16 -4.06 0.07; N -2.94 1.99 3.83; Ta 0.90 -0.41 5.25; Al -5.34 -0.15 0.07; N -3.65 -0.84 3.82; Ta -2.68 -4.07 2.32; Ta -3.48 3.61 2.40; Ta -1.25 1.60 5.24; Al 0.27 -4.05 -4.06; Ta -1.97 -1.23 5.25; Al 0.26 4.08 -4.07; Ta -4.90 -2.07 2.36; N 4.25 -1.23 3.84; Al 5.91 -0.04 0.07; N 2.81 3.63 3.83; Ta 1.62 2.41 5.23; Ni -4.04 -2.01 -4.00; Ni -4.04 2.05 -3.98; Ta 4.49 3.25 2.40; Ni -4.01 4.10 -1.93; Ni -4.09 -3.99 -2.12; Al -5.44 -1.94 -1.95; Ta 0.18 -3.25 5.28; Ni -1.21 -0.02 -6.10; Ta 2.35 5.26 2.36; Ta 2.31 -5.26 2.40; N 0.67 -4.86 3.88; Al -2.62 4.08 -3.99; Al -2.60 -4.03 -4.08; Ni 4.51 -2.01 -3.93; Ni 4.44 4.03 -1.98; Ni -1.71 -6.11 0.24; Ni 1.67 0.04 -6.14; Ni 4.51 2.02 -4.00; Ni -0.94 6.30 0.10; Al 0.25 -2.02 -6.10; Al 3.08 -4.04 -3.95; Al 0.19 -6.13 -1.95; Al 0.23 2.03 -6.12; Al 0.28 6.15 -2.01; Ta 3.77 0.39 5.26; N 4.96 1.61 3.84; Al 5.90 2.03 -1.92; Al 3.10 4.06 -4.07; Al -5.41 -3.66 0.06; Ni 1.58 6.36 0.10; Ta -0.45 -6.09 2.38; Ni 1.87 -6.29 0.11; Ta 3.05 -2.44 5.28; N -2.23 4.83 3.85; N 3.51 -4.06 3.87; Ta -4.11 0.79 5.26; N -0.77 -0.02 6.69; Al -5.48 0.01 -3.94; N 0.66 5.63 3.84; N -4.36 -3.67 3.81; Al -2.63 2.02 -6.02; Ta -0.54 4.43 5.25; Al -2.63 -2.03 -6.06; Al -2.67 -6.07 -2.03; Al -2.61 6.16 -1.92; Al 3.06 -2.00 -5.98; N 2.09 0.80 6.69; Al 3.17 -6.08 -1.92; Al 3.12 2.03 -6.09; Al 5.95 0.02 -3.95; Ta 6.63 1.20 2.39; N 1.38 -2.04 6.71; Ta -2.68 -4.07 5.23; N -2.18 -5.69 3.81; Ta -3.40 3.62 5.27; Ni -4.08 -0.02 -5.99; N -0.05 2.81 6.69; Ta -2.67 6.41 2.37; Ni -1.18 6.09 -3.98; Ni -1.20 -6.06 -4.03; Ni -1.21 4.05 -6.05; Ta -4.83 -2.05 5.25; Ni -1.19 -4.03 -6.13; N -1.49 -2.85 6.70; Ni 1.67 -6.09 -3.94; Ni 1.69 -4.05 -6.05; Ni 1.69 4.04 -6.11; Ni 1.69 6.12 -4.06; Ni 4.54 0.00 -6.02; N -2.92 2.00 6.70; Ta 0.17 7.20 2.41; Ta 4.48 3.22 5.27; N -3.63 -0.83 6.70; N -6.51 -1.64 3.85; Ta 2.33 5.25 5.25; Ta 2.33 -5.28 5.28; Al 0.05 -7.95 0.08; N 4.24 -1.23 6.71; Ta -0.53 -6.09 5.27; N 2.81 3.63 6.69; Al 0.20 -0.01 -8.15; Ta 0.90 -0.42 8.14; Ni -6.95 -2.00 -3.92; Ni -4.09 4.07 -5.99; N 0.66 -4.88 6.72; Ni -4.07 -4.03 -6.08; Al -5.52 -2.02 -5.96; Ta -1.25 1.61 8.13; N 2.81 -6.90 3.84; Ni -1.29 1.97 -8.10; Ta -1.96 -1.22 8.14; Ni -1.24 -2.05 -8.13; Ni 1.65 -8.10 -1.89; Ni -1.15 8.19 -1.92; N 4.96 1.60 6.71; Al -2.67 -0.08 -8.08; Ni 1.72 -1.96 -8.13; Al 0.24 -6.05 -6.03; Ta 6.63 1.19 5.27; Al 0.27 6.06 -6.04; N -2.20 4.84 6.71; Ni 1.68 2.01 -8.17; Ni 4.55 4.06 -6.05; Ta 1.60 -8.11 2.39; N 3.52 -4.07 6.72; N -0.04 -7.71 3.86; Ta 1.62 2.41 8.13; Al 5.96 2.03 -5.98; N -1.49 7.66 3.84; Al 3.16 0.06 -8.11; Ta -2.68 6.46 5.27; N -4.35 -3.66 6.69; Ta 0.18 -3.26 8.15; N 0.66 5.65 6.69; Al -2.64 6.08 -5.98; Ta 0.18 7.27 5.26; Ta 3.76 0.38 8.15; Al -2.62 -6.07 -6.11; Al 0.22 -8.09 -3.96; Al 0.20 3.97 -8.11; Ta 3.05 -2.45 8.15; N -2.20 -5.68 6.69; Al 0.27 -3.99 -8.13; Al 3.10 -6.07 -5.97; Al 0.21 8.13 -4.03; Ni -4.05 1.99 -7.98; Ta -4.11 0.79 8.16; Ni -4.17 -2.08 -7.99; Ta -0.53 4.44 8.14; Ni 4.47 -2.01 -7.92; Al -2.69 4.01 -8.03; Ta -2.68 -4.06 8.13; N -6.50 -1.64 6.71; Al -2.68 -4.11 -8.13; Al 3.12 -4.01 -8.05; Ni 4.64 2.06 -8.08; Ta -3.39 3.63 8.15; N -0.76 0.00 9.56; Al 3.17 4.04 -8.13; Ta -4.82 -2.03 8.15; Al -5.52 0.00 -7.99; N 2.08 0.79 9.56; Ta 1.62 -8.12 5.27; Ta 4.48 3.22 8.15; N 1.37 -2.06 9.57; N -0.04 2.82 9.55; Ta 2.33 5.25 8.13; Ta 2.33 -5.29 8.16; N 2.81 -6.91 6.72; Al 6.02 0.02 -8.04; Ni -1.15 6.01 -7.97; Ni 1.50 -9.94 0.14; N -1.47 -2.85 9.57; Ni -1.20 8.07 -6.01; Ni 1.73 -6.02 -8.01; Ni 1.66 -8.08 -5.96; Ta -0.54 -6.10 8.15; Ni -1.14 -6.04 -8.13; N -2.91 2.02 9.57; N -0.05 -7.72 6.71; Ni 1.63 5.98 -8.16; N -3.60 -0.81 9.58; N -1.49 7.67 6.71; Ni -1.28 -0.17 -10.22; Ni 1.52 0.17 -10.20; Al 0.21 -2.08 -10.13; Al 0.07 2.15 -10.14; N 4.23 -1.24 9.60; Ta 6.62 1.20 8.16; N 2.80 3.63 9.57; Al -2.71 1.81 -10.11; Al -2.89 -2.24 -10.07; Al 3.16 -1.68 -10.12; Ni -6.94 -2.00 -7.96; Ta -2.68 6.46 8.17; N 0.64 -4.89 9.57; Al 3.26 1.86 -10.13; Ni -4.18 -0.25 -10.00; N 4.94 1.59 9.59; Ta 0.18 7.28 8.13; N -2.18 4.84 9.60; N 3.52 -4.08 9.57; Ni 1.88 3.82 -10.18; Ni 1.91 -3.87 -10.16; Ta 0.90 -0.42 11.02; Ni -1.29 -4.00 -10.26; N -4.33 -3.65 9.54; N 0.67 5.67 9.54; Ni -1.70 3.99 -10.30; Ta -1.24 1.64 11.01; Ta -1.90 -1.21 11.02; N -2.22 -5.67 9.55; Al 0.27 -8.03 -8.05; Ta 1.59 2.42 11.02; Al 0.21 8.03 -8.09; Ni 5.00 0.11 -10.28; Ta 0.19 -3.31 11.04; Al 0.20 5.65 -10.15; Ta 1.62 -8.12 8.17; Ta 3.68 0.37 11.05; Al 0.43 -5.80 -10.10; Ta 3.03 -2.51 11.00; N -6.49 -1.64 9.59; Al -5.71 -2.11 -10.02; Ni 4.41 -3.86 -10.19; Al -2.67 6.07 -9.75; Ta -4.10 0.85 11.09; Ni -4.27 -4.25 -10.25; Ta -0.46 4.45 11.03; Al 6.05 2.21 -10.09; Ni 4.69 4.18 -10.21; Ta -2.69 -4.05 11.01; Ta -3.38 3.64 11.03; Al -2.58 -6.09 -10.13; Al 3.28 -6.03 -9.99; N 2.80 -6.92 9.60; Ta -4.76 -2.03 11.02; N -0.07 -7.73 9.59; Ta 4.45 3.21 11.03; N -1.48 7.69 9.58; Ta 2.30 5.26 11.01; Ta 2.25 -5.29 11.03; Ta -0.62 -6.11 11.02; Ni 1.72 -7.83 -10.03; Ni -1.09 7.77 -10.25; Ta 6.63 1.18 11.04; Ta -2.67 6.46 11.09; Ta 0.21 7.33 10.97; Ta 1.60 -8.17 11.09"}, "run_times": ["relaxations with the learned potential PET-MAD, which propose the guest's sites, 3 runs (128 to 296 atoms): 65 to 797 s each on 16 vCPUs (AMD EPYC, Intel Xeon).", "r²SCAN relaxation, 2 runs (128 atoms): 128 to 158 s each on 8 vCPUs (AMD EPYC, Intel Xeon).", "r²SCAN single point, with a search for lower electronic states, in the DFT code, 3 runs (128 to 296 atoms): 36 to 715 s each on one H200.", "r²SCAN single point, with a search for lower electronic states, in the DFT code (128 atoms): 262 s on 16 vCPUs (Intel Xeon).", "PBEsol stresses of the perfect crystal, for its lattice, in the DFT code (2 atoms): 5 s on 16 vCPUs (AMD EPYC).", "PBEsol single point, with a search for lower electronic states, in the DFT code (128 atoms): 77 s on 16 vCPUs (AMD EPYC).", "PBEsol single point, with a search for lower electronic states, in the DFT code, 3 runs (128 to 296 atoms): 19 to 63 s each on one H200.", "RPBE stresses of the perfect crystal, for its lattice, in the DFT code (2 atoms): 7 s on 16 vCPUs (AMD EPYC).", "RPBE single point, with a search for lower electronic states, in the DFT code (128 atoms): 101 s on 16 vCPUs (AMD EPYC).", "RPBE single point, with a search for lower electronic states, in the DFT code, 5 runs (128 to 296 atoms): 23 to 215 s each on one H100.", "r²SCAN relaxation, 11 runs (296 atoms): 545 to 2,644 s each on 16 vCPUs (AMD EPYC, Intel Xeon).", "r²SCAN single point, with a search for lower electronic states, in the DFT code, 7 runs (296 atoms): 1,829 to 5,429 s each on 32 vCPUs (AMD EPYC, Intel Xeon).", "PBEsol single point, with a search for lower electronic states, in the DFT code, 4 runs (296 atoms): 61 to 97 s each on one H100.", "RPBE single point, with a search for lower electronic states, in the DFT code, 2 runs (296 atoms): 45 to 95 s each on one H200.", "r²SCAN relaxation (296 atoms): 26 s on one H200.", "r²SCAN relaxation, 4 runs (296 atoms): 27 to 34 s each on one H100.", "r²SCAN single point, with a search for lower electronic states, in the DFT code, 3 runs (296 atoms): 161 to 181 s each on one H100."]}